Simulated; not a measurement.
{"formula": "C4H8Li2O8", "space_group": "P-1", "property": "refractive index and optical absorption", "method": {"name": "r²SCAN+rVV10 by independent particles, moved to HSE06's gap, without excitons, local fields, phonons or spin–orbit coupling", "program": "dft", "known_error": "In our tests on 54 crystals with direct gaps over 1.2 eV, it missed the refractive index measured below the gap by 3% on average, while Abbe numbers were about a quarter too high, and absorption near the edge was often only half the measured."}, "notes": ["Local fields would lower the index and the absorption most for light polarised perpendicular to its layers. In our tests on four layered semiconductors, that index less the one within the layers was 0.2 to 0.6 too high, so a large birefringence may be half the real one, and a small one many times too small or of the wrong sign.", "The onsets share the error of HSE06's gap. In our tests on 19 crystals other than halides to which it gave over 6 eV, HSE06 missed the measured gap, mostly an edge of absorption, by 0.65 eV on average, and was usually too narrow.", "The remaining notes are on the crystal's structure and ground state.", "The gap in r²SCAN+rVV10 is typically 20 to 30% too narrow, by our tests."], "structure": {"cell": {"a": 6.07, "b": 7.18, "c": 8.918, "alpha": 103.93, "beta": 91.16, "gamma": 100.55}, "sites": [["Li", "2i", 0.1472, 0.3957, 0.395], ["Li", "2i", 0.1608, 0.0025, 0.7727], ["H", "2i", 0.0984, 0.2337, 0.1085], ["H", "2i", 0.1371, 0.7062, 0.8523], ["H", "2i", 0.1344, 0.5829, 0.1282], ["H", "2i", 0.2226, 0.1633, 0.5191], ["H", "2i", 0.2565, 0.9187, 0.1267], ["H", "2i", 0.4497, 0.3071, 0.5526], ["H", "2i", 0.4684, 0.4872, 0.1985], ["H", "2i", 0.4582, 0.0728, 0.3495], ["C", "2i", 0.1028, 0.7469, 0.3566], ["C", "2i", 0.2496, 0.6754, 0.2253], ["C", "2i", 0.3807, 0.8447, 0.1669], ["C", "2i", 0.4948, 0.2369, 0.9741], ["O", "2i", 0.0096, 0.1282, 0.6586], ["O", "2i", 0.0128, 0.7554, 0.812], ["O", "2i", 0.1002, 0.6702, 0.4693], ["O", "2i", 0.2851, 0.1837, 0.9679], ["O", "2i", 0.3381, 0.2349, 0.4668], ["O", "2i", 0.3872, 0.5641, 0.2811], ["O", "2i", 0.3858, 0.6446, 0.9132], ["O", "2i", 0.4654, 0.0236, 0.7185]], "relaxed_in": "r²SCAN+rVV10", "starting_structure": "a measured one from the Crystallography Open Database"}, "values": {"refractive_index_at_long_wavelengths": 1.56, "electronic_permittivity": 2.42, "refractive_index_at_589_nm": 1.57, "refractive_index_at_589_nm_by_polarisation": {"at 20° from b": 1.54, "nearly perpendicular to the ab plane": 1.57, "at 10° from a": 1.6}, "birefringence_at_long_wavelengths": 0.057, "birefringence_at_589_nm": 0.06, "abbe_number": 64, "onset_of_direct_absorption_at_1_per_μm_eV": 6.48, "onset_above_band_gap_eV": 0.03, "onset_of_direct_absorption_at_10_per_μm_eV": 7.28, "direct_absorption_at_589_nm_per_μm": 0, "efficiency_of_an_ideal_solar_cell_0.5_μm_thick_by_direct_absorption_percent": 0.0}, "ground_state": {"method": "r²SCAN+rVV10", "program": "dft", "energy_above_hull_meV_per_atom": 91, "magnetic_order": "none"}, "notes_on_the_results": {"notes": ["Every transition is moved up by 1.30 eV, which makes the least direct gap 6.46 eV, as in HSE06. That is also its band gap, to within 0.02 eV.", "The transition across r²SCAN+rVV10's least direct gap, at Γ, is weak: its Kane energy 2|p|²/m is 0.22 eV, as a mean over polarisations. The first transition at that point whose mean Kane energy is 1 eV or more lies 1.56 eV higher.", "Some polarisation reaches 1 per μm at 6.46 eV, and at 6.84 eV all of them do, a spread of 0.37 eV. The first polarisation lies at 44° from c and the last nearly perpendicular to the ac plane, 82° apart.", "Up to 13 eV, the mean ε₂, smoothed, has peaks of 1.7 at 7.9 eV and 1.6 at 10.7 eV."]}, "run_times": {"this_property": ["HSE06 single point with band energies (44 atoms, 18 k-points, bands at 7 k-points): 32 s on 16 vCPUs (AMD EPYC).", "r²SCAN+rVV10 single point with independent-particle optics, 2 runs (44 atoms, 60 k-points): 22 s (1 k-point for the optics, 68 empty bands) and 5.2 min (97 empty bands) on 16 vCPUs (AMD EPYC).", "Together these used 98 vCPU-minutes."]}}